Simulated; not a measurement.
{"formula": "MgCo6Ga5", "space_group": "Immm", "property": "orbital make-up of the electronic states", "method": {"name": "r²SCAN, with Löwdin's projections of the states", "program": "our DFT code", "known_error": "In our tests on 61 crystals, our DFT code and VASP agreed within 0.05 eV on a centre and 1 point on a share nine times in ten, but another choice of orbitals often changes a share by 10 to 60% of itself, and typically moves a centre by 0.1 eV, or by 0.3 for an early metal's d and 0.7 for a metal's p."}, "notes": ["Our DFT code projects the states on free atoms' orbitals, made orthogonal by Löwdin's method, and our own script averages over energy, so counts and shares are approximate.", "A shell's centre is the mean energy of the middle 80% of its filled states, over all its element's atoms, and its marks are the means around their 10% and 90% points. Its count includes its share of the bonds, so a formally empty shell has one too.", "Energies are from the Fermi level, and states are counted down to −12 eV, or −17 for Ga 4s and Ga 4p. A shell may have gaps between its marks, so its centre is a mean and needn't be a level. Weight in a distant band can pull a mark far out, and the centre too.", "Densities of states are of both spins, and are converged to about 5%, except beside narrow peaks and in dips. Those at the Fermi level are averaged over about 0.1 eV, so beside a steep edge they take in its tail.", "The rest of the states lies in shells that aren't named, such as most elements' outer s, or in no orbital, as between the atoms. Most metals' empty p shells aren't projected on, so their neighbours' counts and shares take in part of that weight.", "The remaining notes are on the crystal's structure and ground state.", "r²SCAN puts the magnetic metals Cr, Fe and Co too low in energy beside many of their compounds, so one that has been made can seem unstable, most of all where that element is among its competing phases.", "r²SCAN can give a metal moments that are too large, or that the real one lacks, and can choose the wrong order."], "caution": "The crystal's structure or ground state is in some doubt; see the notes after the results.", "values": {"filled_shells": {"Co 3d": {"electrons_per_atom": 8.0, "centre_eV": -1.8, "lower_mark_eV": -3.7, "upper_mark_eV": -0.7}, "Ga 4s": {"electrons_per_atom": 1.1, "centre_eV": -7.57, "lower_mark_eV": -10.5, "upper_mark_eV": -4.0}, "Ga 4p": {"electrons_per_atom": 2.5, "centre_eV": -4.27, "lower_mark_eV": -8.6, "upper_mark_eV": -1.4}}, "states_at_the_fermi_level_per_eV_per_atom": 0.24, "mean_states_per_eV_per_atom_in_ranges_from_the_fermi_level": {"−1.5 to 0 eV": 1.32, "−0.3 to 0 eV": 0.28, "0 to 0.3 eV": 0.23, "0 to 1.5 eV": 0.47}, "shares_at_the_fermi_level_percent": {"Co 3d": 75, "Ga 4p": 16, "Ga 4s": 1, "the rest": 8}, "states_at_the_fermi_level_per_eV_per_atom_of_its_element": {"Co 3d": 0.37, "Ga 4s": 0.008, "Ga 4p": 0.092}}, "structure": {"cell": {"a": 4.099, "b": 5.686, "c": 12.287}, "sites": [["Mg", "2a", 0, 0, 0], ["Co", "4h", 0, 0.2358, 0.5], ["Co", "8l", 0, 0.2571, 0.1715], ["Ga", "2d", 0.5, 0, 0.5], ["Ga", "4i", 0, 0, 0.3317], ["Ga", "4j", 0.5, 0, 0.1598]], "relaxed_in": "r²SCAN", "starting_structure": "a calculated one from the Alexandria database"}, "ground_state": {"method": "r²SCAN", "program": "our DFT code", "energy_above_hull_meV_per_atom": 21, "magnetic_order": "antiferromagnetic"}, "notes_on_the_results": {"notes": ["Within 1.5 eV of the Fermi level the density of states, per eV and atom and averaged over about 0.1 eV, is highest (2.39) at −1.15 eV. It stays above half of that from −2.03 to −0.63 eV, which reaches beyond those 1.5 eV. Within 1.5 eV of the Fermi level it is lowest (0.23) at +0.15 eV.", "The remaining notes are on the crystal's structure and ground state.", "In its magnetic order, a distortion strains the crystal by up to 2.0%, which is averaged out in the structure that is given."]}, "run_times": {"this_property": ["Our DFT code, r²SCAN single point with density of states (24 atoms, 245 k-points, 1,521-point k-mesh for the density of states, spin-polarised): 3.6 min on 16 vCPUs (AMD EPYC)."]}}